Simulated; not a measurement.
{"formula": "Ni13Ir3", "space_group": "Amm2", "property": "Mössbauer parameters", "of": {"nucleus": "193Ir"}, "method": {"name": "r²SCAN", "program": "dft", "known_error": "These runs use the DFT code's usual PAW data, as the ground state did."}, "notes": ["The hyperfine field rests on the calculated magnetic order, leaves out its orbital and dipolar parts, which can be as large, and isn't given as a value. It has hardly been tested at this nucleus, and may be several times off.", "Spin–orbit coupling is left out, which can move the gradients at and beside Ir. In our tests it moved some heavy elements' by next to nothing, and Bi's in Bi₂Se₃ by over half.", "The gradients are those of the magnetic state, whose order, uneven filling of the orbitals or slight distortion can give a site a gradient or an asymmetry that the structure's symmetry forbids.", "The remaining notes are on the crystal's structure and ground state.", "The magnetic orders were compared without spin–orbit coupling, which is strong on Ir, and can change which is lowest.", "r²SCAN can give a metal moments that are too large, or that the real one lacks, and can choose the wrong order."], "caution": "Some of these results are doubtful; see the notes after them.", "values": {"sites": {"Ir1": {"isomer_shift_mm_per_s": 1.02, "quadrupole_splitting_mm_per_s": -0.35, "Vzz_1e21_V_per_m2": -2.26, "asymmetry": 0.13, "Vzz_axis": "along c", "contact_hyperfine_field_T": null}, "Ir2": {"isomer_shift_mm_per_s": 0.87, "quadrupole_splitting_mm_per_s": 0.62, "Vzz_1e21_V_per_m2": 3.87, "asymmetry": 0.48, "Vzz_axis": "at 73° to its shortest bond (to Ni)", "contact_hyperfine_field_T": null}}, "mean_isomer_shift_mm_per_s": 0.92}, "structure": {"cell": {"a": 7.144, "b": 7.141, "c": 7.142}, "sites": [["Ni", "2a", 0, 0, 0], ["Ni", "2a", 0, 0, 0.4886], ["Ni", "2b", 0.5, 0, 0.4917], ["Ni", "4c", 0.2473, 0, 0.2485], ["Ni", "4d", 0, 0.2452, 0.2451], ["Ni", "4e", 0.5, 0.246, 0.2456], ["Ni", "8f", 0.2463, 0.2487, 0.495], ["Ir", "2b", 0.5, 0, 0.9997], ["Ir", "4c", 0.2456, 0, 0.7422]], "relaxed_in": "r²SCAN", "starting_structure": "a calculated one from the Alexandria database"}, "ground_state": {"method": "r²SCAN", "program": "dft", "energy_above_hull_meV_per_atom": 27, "magnetic_order": "ferromagnetic"}, "notes_on_the_results": {"notes": ["The parameters are for atoms at rest. Velocities are for the γ ray of 73 keV. The splitting has the sign of eQVzz, for the ground level's tabulated quadrupole moment Q of +751 mb (Stone, IAEA, INDC(NDS)-0833, 2021). A site's number counts its element's sites in the structure's order.", "At Ir1, a coarser mesh of k-points changes the quadrupole splitting by 0.05 mm/s.", "At Ir1 the calculation gives a contact hyperfine field of −45.6 T, counted as positive along the crystal's net spin moment.", "At Ir2 the calculation gives a contact hyperfine field of −53.8 T, counted as positive along the crystal's net spin moment.", "By Löwdin's projections in the DFT code, Ir1's d orbitals hold 8.04 electrons, and dxy + dx²−y² − (dxz + dyz)/2 − dz² is +0.05, with z along the axis of Vzz; Ir2's d orbitals hold 8.09 electrons, and dxy + dx²−y² − (dxz + dyz)/2 − dz² is −0.03, with z along the axis of Vzz. These counts move charge from anions to cations, so they compare only between sites with like neighbours, and to about 0.03 electron. A positive imbalance makes Vzz more positive, but uneven p orbitals, which aren't counted, often outweigh it.", "The isomer shift is against Ir metal, from the density at the nucleus by a straight line that is fitted to the measured shifts of 7 sites. So few sites make the known error itself unsure, and five of them are complex ions, which we calculated in salts of our own choice."]}, "run_times": {"this_property": ["r²SCAN single point with electric field gradients (16 atoms, 972 k-points, spin-polarised): 6.1 min on 16 vCPUs (Intel Xeon).", "r²SCAN single point with electric field gradients on a coarser k-mesh as a check (16 atoms, 500 k-points, spin-polarised): 2.1 min on 16 vCPUs (Intel Xeon).", "r²SCAN single point (16 atoms, 500 k-points, spin-polarised): 2.9 min on 16 vCPUs (AMD EPYC).", "Together these used 3.0 vCPU-hours."]}}